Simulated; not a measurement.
{"series": "On surfaces of AlF₃, a metal atom takes 2 OH in exchange for the surface's halide", "what_changes": "the face or the site", "about": "These values are gathered from the members' own records, and the series may have further members that aren't given here. A pair of members is compared in the methods that have both. The methods disagree on it if two put it in opposite orders, each by more than any stated margin, and it's otherwise too close to tell if one is within that margin. Signs are counted likewise. A percentage is null where the mean size is within the margin. Agreement between methods doesn't show that they're right.", "quantities": [{"quantity": "the energy to take up the last ligand from its acid, in eV", "methods_and_checks": ["A model of a step in thermal atomic layer etching. Materials and reagents are varied systematically, so this pair needn't be a known or workable etch. Each value is the energy of its equation's right side less the left, so a large positive one is a very unfavourable step. What isn't in square brackets is a gas. Each gas is the one written molecule, though some would condense or form dimers, as those of Al and Ga do strongly. Plane-wave PAW DFT, with no zero-point terms. Learned potentials proposed the structures, r²SCAN+rVV10 converged them, and any other method is a single point on those. RPBE has no dispersion term, so can put a state that dispersion binds, as it does a large adsorbed molecule, far too high. This sort missed our check against the temperatures at which chlorosilanes and TiCl₄ begin to etch fluoride powders, which tests only an order. Over 17 cases, the energy of an atom's whole removal from one flat face in r²SCAN+rVV10 put 28 of 38 like pairs (74%) in the measured order, where the mark was 75% and chance gives 50%. Those cases rest on seven slabs, and no other ligand or sort of surface was tested. With two or more ligands on the atom, one search alone can miss a far lower form. "], "members": [{"member": "α-AlF₃(01-12) at its fivefold site", "note": "[Al with 1 OH] + H₂O → [Al with 2 OH] + HF.", "r²SCAN+rVV10": 0.23, "HSE06-D3(BJ)": 0.18, "rev-vdW-DF2": 0.2, "RPBE": 0.32, "ωB97M-V": 0.19}, {"member": "α-AlF₃(01-12) at its sixfold site", "note": "[Al with 1 OH] + H₂O → [Al with 2 OH] + HF.", "r²SCAN+rVV10": 0.14, "HSE06-D3(BJ)": 0.1, "rev-vdW-DF2": 0.11, "RPBE": 0.22, "ωB97M-V": 0.11}, {"member": "α-AlF₃(01-12) with one added AlF₃ unit", "note": "[Al with 1 OH] + H₂O → [Al with 2 OH] + HF. With 1 OH, the Al atom has moved 3.4 Å from its site. With 2 OH, the Al atom has moved 3.5 Å from its site.", "r²SCAN+rVV10": 0.16, "HSE06-D3(BJ)": 0.11, "rev-vdW-DF2": 0.13, "RPBE": 0.24, "ωB97M-V": 0.12}], "agreement": {"margin": 0.03, "all methods but RPBE": {"on_each_member's_sign": {"agree": 3, "disagree": 0}, "on_each_pair's_order": {"agree": 2, "disagree": 0, "too_close_to_tell": 1}}, "all methods": {"on_each_member's_sign": {"agree": 3, "disagree": 0}, "on_each_pair's_order": {"agree": 2, "disagree": 0, "too_close_to_tell": 1}}, "HSE06-D3(BJ) against r²SCAN+rVV10": {"on_each_member's_sign": {"agree": 3, "disagree": 0}, "on_each_pair's_order": {"agree": 2, "disagree": 0, "too_close_to_tell": 1}, "mean_difference": -0.0467, "mean_absolute_difference_as_percent_of_the_mean_size": 26.4, "mean_absolute_difference_in_changes_between_members_as_percent_of_their_mean_size": 11.1}, "rev-vdW-DF2 against r²SCAN+rVV10": {"on_each_member's_sign": {"agree": 3, "disagree": 0}, "on_each_pair's_order": {"agree": 2, "disagree": 0, "too_close_to_tell": 1}, "mean_difference": -0.03, "mean_absolute_difference_as_percent_of_the_mean_size": 17.0, "mean_absolute_difference_in_changes_between_members_as_percent_of_their_mean_size": 0.0}, "ωB97M-V against r²SCAN+rVV10": {"on_each_member's_sign": {"agree": 3, "disagree": 0}, "on_each_pair's_order": {"agree": 2, "disagree": 0, "too_close_to_tell": 1}, "mean_difference": -0.0367, "mean_absolute_difference_as_percent_of_the_mean_size": 20.8, "mean_absolute_difference_in_changes_between_members_as_percent_of_their_mean_size": 11.1}, "RPBE against r²SCAN+rVV10": {"on_each_member's_sign": {"agree": 3, "disagree": 0}, "on_each_pair's_order": {"agree": 2, "disagree": 0, "too_close_to_tell": 1}, "mean_difference": 0.0833, "mean_absolute_difference_as_percent_of_the_mean_size": 47.2, "mean_absolute_difference_in_changes_between_members_as_percent_of_their_mean_size": 11.1}}}, {"quantity": "the energy for the atom to leave with its ligands, in eV", "methods_and_checks": ["A model of a step in thermal atomic layer etching. Materials and reagents are varied systematically, so this pair needn't be a known or workable etch. Each value is the energy of its equation's right side less the left, so a large positive one is a very unfavourable step. What isn't in square brackets is a gas. Each gas is the one written molecule, though some would condense or form dimers, as those of Al and Ga do strongly. Plane-wave PAW DFT, with no zero-point terms. Learned potentials proposed the structures, r²SCAN+rVV10 converged them, and any other method is a single point on those. RPBE has no dispersion term, so can put a state that dispersion binds, as it does a large adsorbed molecule, far too high. This sort missed our check against the temperatures at which chlorosilanes and TiCl₄ begin to etch fluoride powders, which tests only an order. Over 17 cases, the energy of an atom's whole removal from one flat face in r²SCAN+rVV10 put 28 of 38 like pairs (74%) in the measured order, where the mark was 75% and chance gives 50%. Those cases rest on seven slabs, and no other ligand or sort of surface was tested. With two or more ligands on the atom, one search alone can miss a far lower form. "], "members": [{"member": "α-AlF₃(01-12) at its fivefold site", "note": "[Al with 2 OH] → [vacancy] + AlF(OH)₂. In r²SCAN+rVV10 the vacancy can heal by 0.7 eV.", "r²SCAN+rVV10": 6.32, "HSE06-D3(BJ)": 5.88, "rev-vdW-DF2": 5.43, "RPBE": 3.69, "ωB97M-V": 6.12}, {"member": "α-AlF₃(01-12) at its sixfold site", "note": "[Al with 2 OH] → [vacancy] + AlF(OH)₂. In r²SCAN+rVV10 the vacancy can heal by 0.8 eV.", "r²SCAN+rVV10": 6.47, "HSE06-D3(BJ)": 6.03, "rev-vdW-DF2": 5.57, "RPBE": 3.87, "ωB97M-V": 6.27}, {"member": "α-AlF₃(01-12) with one added AlF₃ unit", "note": "[Al with 2 OH] → [vacancy] + AlF(OH)₂. With 2 OH, the Al atom has moved 3.5 Å from its site.", "r²SCAN+rVV10": 4.31, "HSE06-D3(BJ)": 4.01, "rev-vdW-DF2": 3.68, "RPBE": 2.43, "ωB97M-V": 4.16}], "agreement": {"margin": 0.03, "all methods but RPBE": {"on_each_member's_sign": {"agree": 3, "disagree": 0}, "on_each_pair's_order": {"agree": 3, "disagree": 0}}, "all methods": {"on_each_member's_sign": {"agree": 3, "disagree": 0}, "on_each_pair's_order": {"agree": 3, "disagree": 0}}, "HSE06-D3(BJ) against r²SCAN+rVV10": {"on_each_member's_sign": {"agree": 3, "disagree": 0}, "on_each_pair's_order": {"agree": 3, "disagree": 0}, "mean_difference": -0.393, "mean_absolute_difference_as_percent_of_the_mean_size": 6.9, "mean_absolute_difference_in_changes_between_members_as_percent_of_their_mean_size": 6.5}, "rev-vdW-DF2 against r²SCAN+rVV10": {"on_each_member's_sign": {"agree": 3, "disagree": 0}, "on_each_pair's_order": {"agree": 3, "disagree": 0}, "mean_difference": -0.807, "mean_absolute_difference_as_percent_of_the_mean_size": 14.2, "mean_absolute_difference_in_changes_between_members_as_percent_of_their_mean_size": 12.5}, "ωB97M-V against r²SCAN+rVV10": {"on_each_member's_sign": {"agree": 3, "disagree": 0}, "on_each_pair's_order": {"agree": 3, "disagree": 0}, "mean_difference": -0.183, "mean_absolute_difference_as_percent_of_the_mean_size": 3.2, "mean_absolute_difference_in_changes_between_members_as_percent_of_their_mean_size": 2.3}, "RPBE against r²SCAN+rVV10": {"on_each_member's_sign": {"agree": 3, "disagree": 0}, "on_each_pair's_order": {"agree": 3, "disagree": 0}, "mean_difference": -2.37, "mean_absolute_difference_as_percent_of_the_mean_size": 41.6, "mean_absolute_difference_in_changes_between_members_as_percent_of_their_mean_size": 34.7}}}, {"quantity": "the energy of the whole removal from this site, in eV", "methods_and_checks": ["A model of a step in thermal atomic layer etching. Materials and reagents are varied systematically, so this pair needn't be a known or workable etch. Each value is the energy of its equation's right side less the left, so a large positive one is a very unfavourable step. What isn't in square brackets is a gas. Each gas is the one written molecule, though some would condense or form dimers, as those of Al and Ga do strongly. Plane-wave PAW DFT, with no zero-point terms. Learned potentials proposed the structures, r²SCAN+rVV10 converged them, and any other method is a single point on those. RPBE has no dispersion term, so can put a state that dispersion binds, as it does a large adsorbed molecule, far too high. This sort missed our check against the temperatures at which chlorosilanes and TiCl₄ begin to etch fluoride powders, which tests only an order. Over 17 cases, the energy of an atom's whole removal from one flat face in r²SCAN+rVV10 put 28 of 38 like pairs (74%) in the measured order, where the mark was 75% and chance gives 50%. Those cases rest on seven slabs, and no other ligand or sort of surface was tested. With two or more ligands on the atom, one search alone can miss a far lower form. "], "members": [{"member": "α-AlF₃(01-12) at its fivefold site", "note": "[surface] + 2 H₂O → [vacancy] + AlF(OH)₂ + 2 HF. In r²SCAN+rVV10 the vacancy can heal by 0.7 eV.", "r²SCAN+rVV10": 6.63, "HSE06-D3(BJ)": 6.12, "rev-vdW-DF2": 5.67, "RPBE": 4.19, "ωB97M-V": 6.37}, {"member": "α-AlF₃(01-12) at its sixfold site", "note": "[surface] + 2 H₂O → [vacancy] + AlF(OH)₂ + 2 HF. In r²SCAN+rVV10 the vacancy can heal by 0.8 eV.", "r²SCAN+rVV10": 6.7, "HSE06-D3(BJ)": 6.19, "rev-vdW-DF2": 5.72, "RPBE": 4.27, "ωB97M-V": 6.43}, {"member": "α-AlF₃(01-12) with one added AlF₃ unit", "note": "[surface] + 2 H₂O → [vacancy] + AlF(OH)₂ + 2 HF.", "r²SCAN+rVV10": 4.45, "HSE06-D3(BJ)": 4.08, "rev-vdW-DF2": 3.76, "RPBE": 2.77, "ωB97M-V": 4.22}], "agreement": {"margin": 0.03, "all methods but RPBE": {"on_each_member's_sign": {"agree": 3, "disagree": 0}, "on_each_pair's_order": {"agree": 3, "disagree": 0}}, "all methods": {"on_each_member's_sign": {"agree": 3, "disagree": 0}, "on_each_pair's_order": {"agree": 3, "disagree": 0}}, "HSE06-D3(BJ) against r²SCAN+rVV10": {"on_each_member's_sign": {"agree": 3, "disagree": 0}, "on_each_pair's_order": {"agree": 3, "disagree": 0}, "mean_difference": -0.463, "mean_absolute_difference_as_percent_of_the_mean_size": 7.8, "mean_absolute_difference_in_changes_between_members_as_percent_of_their_mean_size": 6.2}, "rev-vdW-DF2 against r²SCAN+rVV10": {"on_each_member's_sign": {"agree": 3, "disagree": 0}, "on_each_pair's_order": {"agree": 3, "disagree": 0}, "mean_difference": -0.877, "mean_absolute_difference_as_percent_of_the_mean_size": 14.8, "mean_absolute_difference_in_changes_between_members_as_percent_of_their_mean_size": 12.9}, "ωB97M-V against r²SCAN+rVV10": {"on_each_member's_sign": {"agree": 3, "disagree": 0}, "on_each_pair's_order": {"agree": 3, "disagree": 0}, "mean_difference": -0.253, "mean_absolute_difference_as_percent_of_the_mean_size": 4.3, "mean_absolute_difference_in_changes_between_members_as_percent_of_their_mean_size": 1.8}, "RPBE against r²SCAN+rVV10": {"on_each_member's_sign": {"agree": 3, "disagree": 0}, "on_each_pair's_order": {"agree": 3, "disagree": 0}, "mean_difference": -2.18, "mean_absolute_difference_as_percent_of_the_mean_size": 36.8, "mean_absolute_difference_in_changes_between_members_as_percent_of_their_mean_size": 33.8}}}]}